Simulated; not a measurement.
{"formula": "La3Mg3Ir2Au", "space_group": "P-62m", "property": "orbital make-up of the electronic states", "method": {"name": "r²SCAN, with Löwdin's projections of the states", "program": "our DFT code", "known_error": "In our tests on 61 crystals, our DFT code and VASP agreed within 0.05 eV on a centre and 1 point on a share nine times in ten, but another choice of orbitals often changes a share by 10 to 60% of itself, and typically moves a centre by 0.1 eV, or by 0.3 for an early metal's d and 0.7 for a metal's p."}, "notes": ["Our DFT code projects the states on free atoms' orbitals, made orthogonal by Löwdin's method, and our own script averages over energy, so counts and shares are approximate.", "A shell's centre is the mean energy of the middle 80% of its filled states, over all its element's atoms, and its marks are the means around their 10% and 90% points. Its count includes its share of the bonds, so a formally empty shell has one too.", "Energies are from the Fermi level, and states are counted down to −12 eV, or −17 for La 5d. A shell may have gaps between its marks, so its centre is a mean and needn't be a level. Weight in a distant band can pull a mark far out, and the centre too.", "Densities of states are of both spins, and are converged to about 5%, except beside narrow peaks and in dips. Those at the Fermi level are averaged over about 0.1 eV, so beside a steep edge they take in its tail.", "The rest of the states lies in shells that aren't named, such as most elements' outer s, or in no orbital, as between the atoms. Most metals' empty p shells aren't projected on, so their neighbours' counts and shares take in part of that weight.", "The d shell of La is wide enough to take in part of the neighbours' states, so its weight in the filled states and at the Fermi level can be too high.", "The f shell of La is empty in the free atom, so its count is mixed in from other states, and its weight in the filled states and at the Fermi level depends much on the projection.", "These states are calculated without spin–orbit coupling, which would split Au 5d and Ir 5d."], "structure": {"cell": {"a": 7.617, "c": 4.151}, "sites": [["La", "3f", 0.4261, 0, 0], ["Mg", "3g", 0.7579, 0, 0.5], ["Ir", "2d", "1/3", "2/3", 0.5], ["Au", "1a", 0, 0, 0]], "relaxed_in": "r²SCAN", "starting_structure": "a calculated one from the Open Quantum Materials Database"}, "values": {"filled_shells": {"La 5d": {"electrons_per_atom": 2.5, "centre_eV": -2.33, "lower_mark_eV": -4.5, "upper_mark_eV": -0.3}, "La 4f": {"electrons_per_atom": 0.2, "centre_eV": -1.79, "lower_mark_eV": -3.3, "upper_mark_eV": -0.2}, "Ir 5d": {"electrons_per_atom": 8.2, "centre_eV": -2.35, "lower_mark_eV": -3.1, "upper_mark_eV": -1.5}, "Au 5d": {"electrons_per_atom": 9.7, "centre_eV": -5.24, "lower_mark_eV": -5.6, "upper_mark_eV": -4.8}}, "states_at_the_fermi_level_per_eV_per_atom": 0.68, "mean_states_per_eV_per_atom_in_ranges_from_the_fermi_level": {"−1.5 to 0 eV": 0.47, "−0.3 to 0 eV": 0.58, "0 to 0.3 eV": 0.75, "0 to 1.5 eV": 0.63}, "shares_at_the_fermi_level_percent": {"La 5d": 50, "Ir 5d": 10, "La 4f": 5, "Au 5d": 1, "the rest": 33}, "states_at_the_fermi_level_per_eV_per_atom_of_its_element": {"La 5d": 1.03, "La 4f": 0.11, "Ir 5d": 0.31, "Au 5d": 0.066}}, "ground_state": {"method": "r²SCAN", "program": "our DFT code", "energy_above_hull_meV_per_atom": 0, "magnetic_order": "none"}, "notes_on_the_results": {"notes": ["Within 1.5 eV of the Fermi level the density of states, per eV and atom and averaged over about 0.1 eV, is highest (0.81) at +0.25 eV. Within 1.5 eV of the Fermi level it is lowest (0.34) at −0.60 eV."]}, "run_times": {"this_property": ["Our DFT code, r²SCAN single point with density of states (9 atoms, 324 k-points, 1,600-point k-mesh for the density of states): 17 s on 16 vCPUs (AMD EPYC)."]}}